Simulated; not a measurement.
{"material": "amorphous Si₈₀B₂₀ oxynitride with 72% N", "nominal_atomic_percent": {"B": 8.34, "N": 41.96, "O": 16.32, "Si": 33.37}, "how_its_cells_were_made": "The learned potential PET-MAD-S 1.6 cooled 6 melts of about 102 atoms (starting temperature 4000 to 4300 K) at 110 to 120 K/ps, with its pressure corrected to DFT's, to 45% of their starting temperature, and then to 300 K in a few ps. VASP, in r²SCAN+rVV10 without spin, then relaxed each glass's atoms and volume at 0 K. Springs kept the hot anions from pairing. So fast a quench leaves more disorder than a real glass has, and the composition may really crystallise or unmix.", "cell": "Number 4 of 6. One cell's values scatter about the glass's.", "atoms_in_the_cell": {"B": 9, "N": 43, "O": 17, "Si": 34}, "structure": {"method": "A learned potential's quench, last relaxed in r²SCAN+rVV10 by our DFT code.", "cubic_cell_side_angstrom": 10.363, "positions_angstrom": {"B": [[7.91, 0.13, 2.76], [0.7, 4.2, 7.43], [2.07, 0.26, 1.6], [5.84, 9.13, 2.78], [3.75, 2.63, 4.79], [1.87, 1.41, 3.93], [1.11, 0.39, 5.62], [8.21, 2.0, 4.68], [0.83, 8.33, 1.26]], "N": [[5.15, 7.99, 0.58], [3.85, 2.47, 6.2], [4.26, 1.21, 8.33], [4.85, 10.14, 5.74], [1.48, 0.55, 2.87], [0.72, 7.63, 10.31], [1.51, 0.32, 8.86], [1.48, 9.56, 0.9], [6.33, 3.19, 7.24], [3.18, 0.9, 0.85], [0.41, 4.52, 6.06], [7.52, 4.09, 2.37], [7.39, 6.56, 0.92], [1.68, 2.6, 9.78], [0.99, 1.74, 5.04], [4.01, 6.3, 9.27], [7.87, 8.53, 9.79], [6.7, 5.81, 8.65], [4.91, 10.18, 2.74], [8.61, 1.68, 6.09], [2.95, 8.7, 8.88], [0.38, 2.76, 7.52], [8.92, 3.23, 4.45], [9.51, 0.79, 9.72], [7.18, 0.63, 8.31], [0.57, 8.21, 2.72], [6.53, 7.67, 5.83], [9.3, 0.17, 2.33], [4.15, 3.99, 8.7], [7.42, 1.32, 3.6], [1.86, 6.6, 4.71], [5.26, 2.5, 1.98], [1.3, 5.2, 8.47], [7.15, 9.35, 2.24], [5.46, 7.79, 3.15], [2.25, 10.33, 6.43], [0.18, 9.73, 5.09], [3.32, 1.42, 4.11], [3.74, 7.82, 6.48], [9.53, 7.18, 5.67], [4.95, 5.35, 2.03], [5.44, 8.93, 8.3], [7.41, 5.9, 4.28]], "O": [[2.65, 3.65, 1.75], [2.92, 7.11, 2.16], [3.16, 5.22, 6.69], [2.95, 8.94, 4.04], [8.37, 3.28, 8.42], [1.04, 8.12, 7.18], [3.94, 3.74, 4.03], [7.77, 1.82, 1.04], [9.19, 9.3, 7.54], [5.61, 0.37, 0.15], [9.93, 5.45, 3.66], [0.02, 2.54, 1.37], [8.13, 5.28, 6.65], [0.65, 4.96, 0.66], [4.61, 6.01, 4.77], [9.26, 6.03, 9.21], [6.11, 4.26, 0.1]], "Si": [[7.67, 2.05, 7.45], [0.44, 5.99, 9.76], [4.75, 0.94, 1.45], [4.15, 3.81, 2.4], [5.98, 6.78, 4.4], [8.47, 9.95, 8.88], [7.41, 4.46, 7.81], [5.27, 5.11, 9.36], [7.87, 6.73, 9.61], [0.16, 9.83, 3.3], [10.12, 2.82, 5.77], [4.51, 7.02, 1.93], [1.52, 9.11, 9.65], [9.33, 1.33, 1.02], [8.48, 4.65, 3.67], [5.29, 8.62, 6.58], [2.52, 8.76, 7.2], [0.3, 5.9, 5.06], [6.58, 5.12, 1.41], [3.31, 6.4, 5.63], [2.99, 5.24, 8.3], [7.94, 6.62, 5.76], [6.98, 2.46, 2.32], [3.99, 10.19, 4.16], [1.29, 3.46, 0.83], [4.72, 2.9, 7.58], [6.94, 8.26, 0.89], [10.08, 8.62, 6.33], [3.72, 0.82, 6.58], [5.66, 0.18, 8.9], [2.05, 7.72, 3.42], [4.4, 7.96, 9.37], [0.46, 1.7, 8.86], [2.76, 1.28, 9.58]]}}, "density": {"method": "The volume that VASP's r²SCAN+rVV10 gave after the learned potential's quench.", "known_error": "It was 4% from the measured density (root mean square) in 45 oxide glasses and dense films.", "g_per_cm3": 2.87}, "thermal_conductivity": {"method": "Calculated by the harmonic theory of Allen and Feldman, in r²SCAN+rVV10 without spin, by our plane-wave PAW DFT code. That relaxed the cell's atoms again at its volume, to 0.003 eV/Å, and found its force constants by perturbation theory, at 500 eV and Γ. They were interpolated to 4×4×4 wavevectors, with the long-ranged forces of the Born charges. A mode's diffusivity sums its couplings to the others by the heat flux, and we gave that sum's delta function a Gaussian's standard deviation of 1.9 meV, which is four spacings of the lower half of the modes. The modes have Bose–Einstein statistics, and the structure is frozen at every temperature. Anharmonicity, the long free paths of sound waves, any electrons' heat and a film's interfaces are left out.", "known_error": "It usually reads low, and it failed its check on films. For about 55 bulk oxide glasses at room temperature, it gave a median 0.8 of the measured value, and 0.65 to 1.1 for eight in ten. About a quarter of those were measured as diffusivities, which we multiplied by our own heat capacities. For 19 oxide and nitride films the median was 0.8 too, but that range was 0.5 to 1.6, and it predicted the changes between one laboratory's films no better than assuming none. In–Zn and In–Ga–Zn oxides read 0.45 to 0.75, and no oxide of Hf or Zr could be checked. Other temperatures are nearly unchecked, and the cold values can be much lower still, as Si₃N₄'s was at 100 K.", "cautions": ["Some of these results are doubtful; see the notes after them."], "at_300_k_w_per_m_k": 1.32, "along_x_y_and_z_at_300_k_w_per_m_k": [1.34, 1.36, 1.27], "by_temperature_w_per_m_k": {"100 K": 0.489, "150 K": 0.785, "200 K": 1.01, "250 K": 1.19, "300 K": 1.32, "400 K": 1.51, "500 K": 1.62, "600 K": 1.7}, "notes_on_the_results": {"cautions": ["In this cell, halving or doubling the Gaussian changes the value at 100 K by 17%."]}}, "dielectric_response": {"method": "Perturbation theory in r²SCAN+rVV10 by our DFT code, on a shifted 2×2×2 mesh, with the ions' part from the harmonic modes at Γ. One soft mode can dominate that part in a cell.", "known_error": "These weren't themselves checked against measurements. In 356 oxide cells both constants were a median 2% above those of a method in VASP, whose static constant erred by about 25% against measured oxides. That one was 1.6 to 1.8 times too high for five of nine films with much La or Zr, and only 0.4 to 0.6 of the four highest measured constants, those of Nb₂O₅, SrTa₂O₆, LaLuO₃ and a bismuth borate.", "electronic_dielectric_constant": 3.61, "static_dielectric_constant": 6.91, "mean_born_charges_e": {"B": 2.07, "N": -2.28, "O": -1.93, "Si": 3.31}}, "run_times": ["r²SCAN+rVV10 relaxation, perturbation theory with a field and Allen–Feldman sums in our DFT code (103 atoms): 385 s on 16 vCPUs (AMD EPYC)."]}